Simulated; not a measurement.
{"formula": "La3Al2Ge4", "space_group": "C2/m", "property": "electric field gradients and quadrupole couplings", "method": {"name": "r²SCAN", "program": "dft", "known_error": "In our tests on 74 crystals, 83 quadrupole couplings of various elements lay typically 10% from the measured ones, and within 25% four times in five, though small ones can be far off."}, "notes": ["The gradients are for atoms at rest. Vzz is the tensor's principal value of largest size. A coupling is the size of eQVzz/h, for the isotope's tabulated quadrupole moment Q (Stone, IAEA, INDC(NDS)-0833, 2021). A site's number counts its element's sites in the structure's order.", "At La1, La2, Ge1 and Ge2, a coarser mesh of k-points may change the gradient by up to a quarter, or by 0.04 × 10²¹ V/m² where it is small."], "caution": "Some of these results are doubtful; see the notes after them.", "values": {"sites": {"La1": {"Vzz_1e21_V_per_m2": -2.99, "asymmetry": 0.95, "isotope": "139La", "quadrupole_coupling_size_MHz": 14.9, "highest_NQR_line_MHz": 2.88}, "La2": {"Vzz_1e21_V_per_m2": -3.95, "asymmetry": 0.5, "isotope": "139La", "quadrupole_coupling_size_MHz": 19.7, "highest_NQR_line_MHz": 4.11}, "Al": {"Vzz_1e21_V_per_m2": 1.3, "asymmetry": 0.95, "Vzz_axis": "at 81° to its shortest bond (to Ge)", "isotope": "27Al", "quadrupole_coupling_size_MHz": 4.61, "highest_NQR_line_MHz": 1.23}, "Ge1": {"Vzz_1e21_V_per_m2": 3.07, "asymmetry": 0.43, "isotope": "73Ge", "quadrupole_coupling_size_MHz": 14.6, "highest_NQR_line_MHz": 2.39}, "Ge2": {"Vzz_1e21_V_per_m2": -12.9, "asymmetry": 0.16, "isotope": "73Ge", "quadrupole_coupling_size_MHz": 61.0, "highest_NQR_line_MHz": 10.1}}}, "structure": {"cell": {"a": 11.778, "b": 4.26, "c": 9.017, "beta": 111.79}, "sites": [["La", "2a", 0, 0, 0], ["La", "4i", 0.3832, 0, 0.3096], ["Al", "4i", 0.317, 0, 0.6691], ["Ge", "4i", 0.1017, 0, 0.4008], ["Ge", "4i", 0.2829, 0, 0.9404]], "relaxed_in": "r²SCAN", "starting_structure": "a calculated one from the Alexandria database"}, "ground_state": {"method": "r²SCAN", "program": "dft", "energy_above_hull_meV_per_atom": 72, "magnetic_order": "none"}, "notes_on_the_results": {"notes": ["By Löwdin's projections, Al's p orbital along the axis of Vzz holds 0.65 electrons, and the two across it 0.69 each on average. These counts move charge from anions to cations, so they compare only between sites with like neighbours, and to about 0.03 electron. In our tests an imbalance of under 0.2 electron followed the gradient poorly.", "Where the asymmetry is near 1, Vzz's sign and axis say little.", "The remaining notes are on the crystal's structure and ground state.", "Another structure of this formula, one from Alexandria in space group C2/m too but with its atoms arranged differently, lies 15 meV per atom below the crystal."]}, "run_times": {"this_property": ["r²SCAN single point with electric field gradients, 2 runs (9 atoms): 24 s (972 k-points) and 28 s (1,920 k-points) on 16 vCPUs (AMD EPYC).", "r²SCAN single point (9 atoms, 480 k-points): 15 s on 16 vCPUs (AMD EPYC).", "Together these used 18 vCPU-minutes."]}}